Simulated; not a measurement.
{"material": "amorphous Sn₃₄Zn₂₉Hf₂₃Ga₁₄ oxide", "family": "amorphous oxide semiconductors", "design": {"base": "Sn", "second": "Zn", "second_percent": 29, "third": "Ga", "third_percent": 14, "fourth": "Hf", "fourth_percent": 23}, "nominal_atomic_percent": {"Ga": 5.3, "Hf": 8.71, "O": 62.12, "Sn": 12.88, "Zn": 10.98}, "method": "One cell of this glass, which learned potentials quenched from the melt and DFT then relaxed. One cell's values scatter about the glass's. Springs kept the hot anions from pairing. So fast a quench leaves more disorder than a real glass has, and the composition may really crystallise or unmix. VASP then calculated the cells in r²SCAN+rVV10 at one k-point, without spin. A cell counts as relaxed if no force is over 0.15 eV/Å. A learned potential proposes how the ions follow a strain or a field, and directions in which it slides are pinned. That can leave one cell's modulus a fifth too high. The moduli are Voigt's averages, an upper bound. Neighbours are counted within 1.32 times the cation's usual distance to its three nearest anions, and their means are over the cations. The mean bond length averages each kind of bond's median. The formation energy is from the elements' crystals and molecules, whose runs had their own cutoff and k-meshes, with no correction. The electrons' responses are plain r²SCAN's. ε∞ is from our DFT code, by perturbation theory on a 3×3×3 mesh, with the cells as VASP had relaxed them. The ions' part of κ is VASP's, with Born charges from a finite field at one k-point. The spectrum is VASP's, of independent electrons on a 3×3×3 mesh, with the empty bands raised by HSE06's shift. Tauc's line is fitted where α is 30,000 to 200,000 per cm, and no gap is given where it ends well below the cells' lowest transitions. The index is at 633 nm, from our DFT code's ε∞, with that spectrum's dispersion.", "check_against_measurements": {"summary": "Against measurements on dense films and bulk glasses of oxides and oxynitrides, this method's mean error, and its root-mean-square error in a change, were: density 1% low and 5% (45 cases); Young's modulus 18% low and 21% (29 cases); index 1% high and 3% (34 cases); dielectric constant κ 3% low and 37% (76 cases); Tauc gap 13% low and 23% (31 cases, and 1 with no value). Over amorphous materials of all sorts, they were 1% high and 2% for 50 bond lengths, and 1% high and 13% for 53 coordination numbers. No formation energy or thermal conductivity was compared. Those cases had ε∞ from VASP's finite field at one k-point, so the index and κ with our DFT code's ε∞ haven't been compared with measurements.", "properties": {"density": {"bar": "met", "least_change_taken_as_resolved": "12%"}, "Young's modulus": {"bar": "missed, with an error in a change of 21% (23% among films), against a bar of 11% and 64% for predicting no change", "least_change_taken_as_resolved": "26%"}, "refractive index": {"bar": "missed, with an error in a change of 4.1% among films, against a bar of 3.5% and 19% for predicting no change", "least_change_taken_as_resolved": "7%"}, "dielectric constant κ": {"bar": "missed, with an error in a change of 37% (45% among films), against a bar of 15% and 90% for predicting no change", "least_change_taken_as_resolved": "57%"}, "mean bond length": {"bar": "missed, with an error in a change of 2.7% among films, against a bar of 2% and 22% for predicting no change", "least_change_taken_as_resolved": "4%"}, "mean coordination number": {"bar": "missed, with an error in a change of 13% (15% among films), against a bar of 10% and 69% for predicting no change", "least_change_taken_as_resolved": "17%"}}}, "atoms_in_the_cell": {"Ga": 6, "Hf": 9, "O": 64, "Sn": 13, "Zn": 11}, "density_g_per_cm3": 6.966, "youngs_modulus_gpa": 103.324, "mean_coordination": 5.385, "mean_bond_length_angstrom": 2.039, "formation_energy_ev_per_atom": -2.242, "static_dielectric_constant": 15.823, "refractive_index": 2.086, "bulk_modulus_gpa": 101.105, "shear_modulus_gpa": 38.853, "electronic_dielectric_constant": 4.19, "hse06_gap_between_levels_at_gamma_ev": 2.969, "failures": [], "structure_from_the_learned_potential": {"cubic_cell_side_angstrom": 10.803, "positions_angstrom": {"Ga": [[0.336, 8.762, 9.307], [10.633, 0.58, 4.981], [2.809, 7.944, 7.254], [10.102, 6.615, 1.6], [5.197, 2.289, 9.853], [8.065, 3.427, 0.667]], "Hf": [[8.466, 6.58, 9.458], [5.833, 5.484, 0.25], [2.71, 6.677, 10.729], [8.377, 0.452, 0.076], [2.218, 4.3, 2.124], [2.829, 0.377, 10.072], [8.282, 2.517, 8.383], [7.167, 5.088, 3.262], [4.412, 6.783, 2.922]], "O": [[1.148, 7.826, 10.584], [3.944, 5.274, 1.31], [9.858, 6.115, 10.728], [9.328, 1.782, 4.442], [6.013, 1.02, 2.904], [2.754, 5.696, 3.676], [1.488, 1.825, 9.523], [0.919, 7.949, 7.699], [9.442, 2.944, 10.109], [4.09, 1.785, 0.41], [8.901, 4.155, 2.261], [7.331, 6.319, 5.001], [10.211, 10.409, 6.702], [10.323, 8.378, 2.193], [6.092, 10.032, 5.568], [0.9, 4.056, 8.23], [10.126, 10.446, 0.378], [8.233, 8.595, 5.939], [9.966, 2.254, 7.362], [3.969, 9.456, 10.123], [5.016, 4.104, 9.483], [10.199, 7.084, 5.14], [7.558, 3.963, 7.127], [6.951, 7.364, 10.544], [3.481, 9.677, 6.847], [4.64, 6.655, 9.894], [6.442, 9.456, 7.98], [7.054, 3.332, 4.389], [2.941, 7.586, 1.723], [9.287, 8.545, 8.984], [1.825, 4.885, 0.047], [9.695, 5.854, 7.978], [3.587, 10.513, 3.753], [4.589, 7.189, 7.033], [4.367, 1.068, 8.708], [7.047, 2.105, 10.141], [4.562, 1.636, 5.74], [8.616, 6.676, 2.768], [0.91, 3.698, 3.85], [2.668, 6.36, 8.48], [10.628, 9.662, 4.265], [4.994, 8.017, 4.504], [7.173, 6.667, 7.638], [0.586, 0.967, 3.113], [1.797, 4.933, 6.03], [3.422, 2.989, 3.246], [7.017, 9.954, 0.239], [5.199, 8.808, 2.091], [2.058, 7.725, 5.434], [1.344, 10.238, 8.993], [1.309, 1.556, 5.746], [8.727, 0.502, 8.843], [5.238, 5.183, 3.908], [7.559, 4.826, 10.182], [2.126, 10.543, 1.094], [0.752, 3.02, 1.288], [0.655, 5.775, 2.435], [8.634, 1.727, 1.673], [6.755, 1.519, 7.282], [9.948, 4.554, 5.421], [7.607, 9.386, 3.146], [6.225, 6.456, 2.0], [6.362, 3.82, 1.546], [4.633, 4.284, 6.586]], "Sn": [[8.558, 5.628, 6.403], [10.263, 2.705, 2.815], [0.414, 10.136, 1.984], [4.493, 5.522, 8.149], [9.068, 8.3, 3.936], [5.078, 0.136, 7.077], [6.272, 7.884, 6.148], [0.842, 5.818, 4.467], [0.601, 3.466, 10.107], [0.525, 3.352, 6.324], [6.063, 2.983, 6.042], [8.469, 9.762, 7.584], [5.618, 10.028, 3.613]], "Zn": [[7.662, 1.635, 3.503], [3.17, 9.118, 4.89], [0.846, 5.942, 7.846], [7.082, 8.368, 1.48], [3.594, 9.356, 1.282], [2.967, 1.464, 4.436], [4.923, 2.422, 2.099], [3.665, 4.455, 4.876], [5.788, 8.906, 9.835], [0.334, 0.82, 8.137], [0.349, 8.676, 5.993]]}}, "structure_relaxed_by_dft": {"cubic_cell_side_angstrom": 10.818, "positions_angstrom": {"Ga": [[0.325, 8.8, 9.344], [10.64, 0.574, 4.993], [2.807, 7.963, 7.273], [10.127, 6.625, 1.598], [5.209, 2.294, 9.859], [8.08, 3.428, 0.665]], "Hf": [[8.477, 6.589, 9.468], [5.844, 5.487, 0.256], [2.72, 6.696, 10.741], [8.386, 0.453, 0.068], [2.219, 4.314, 2.134], [2.847, 0.382, 10.079], [8.297, 2.528, 8.397], [7.189, 5.099, 3.267], [4.423, 6.792, 2.928]], "O": [[1.137, 7.824, 10.601], [3.951, 5.298, 1.316], [9.87, 6.107, 10.738], [9.34, 1.788, 4.451], [6.016, 1.021, 2.916], [2.774, 5.701, 3.69], [1.503, 1.833, 9.554], [0.918, 7.971, 7.729], [9.46, 2.939, 10.12], [4.095, 1.779, 0.408], [8.911, 4.165, 2.266], [7.339, 6.327, 5.006], [10.217, 10.433, 6.73], [10.352, 8.395, 2.208], [6.104, 10.059, 5.566], [0.9, 4.063, 8.246], [10.139, 10.426, 0.348], [8.239, 8.607, 5.954], [9.985, 2.261, 7.379], [3.953, 9.438, 10.121], [5.014, 4.118, 9.508], [10.204, 7.086, 5.162], [7.574, 3.966, 7.132], [6.958, 7.369, 10.553], [3.486, 9.693, 6.833], [4.657, 6.665, 9.912], [6.44, 9.458, 7.974], [7.084, 3.34, 4.395], [2.95, 7.597, 1.728], [9.284, 8.554, 8.991], [1.845, 4.889, 0.054], [9.705, 5.86, 7.988], [3.591, 10.529, 3.755], [4.591, 7.203, 7.041], [4.376, 1.059, 8.715], [7.061, 2.107, 10.158], [4.567, 1.653, 5.742], [8.642, 6.682, 2.783], [0.913, 3.705, 3.859], [2.68, 6.367, 8.502], [10.636, 9.659, 4.305], [5.003, 8.024, 4.515], [7.175, 6.662, 7.654], [0.564, 0.95, 3.102], [1.801, 4.944, 6.051], [3.42, 2.996, 3.238], [7.021, 9.969, 0.23], [5.208, 8.813, 2.096], [2.043, 7.725, 5.442], [1.358, 10.263, 9.0], [1.305, 1.561, 5.754], [8.709, 0.509, 8.852], [5.255, 5.179, 3.909], [7.568, 4.827, 10.184], [2.134, 10.565, 1.081], [0.742, 3.054, 1.299], [0.671, 5.799, 2.458], [8.656, 1.72, 1.672], [6.759, 1.529, 7.292], [9.964, 4.559, 5.433], [7.617, 9.391, 3.153], [6.246, 6.468, 2.008], [6.367, 3.825, 1.547], [4.652, 4.294, 6.608]], "Sn": [[8.572, 5.633, 6.405], [10.275, 2.714, 2.825], [0.422, 10.146, 1.956], [4.514, 5.543, 8.16], [9.081, 8.308, 3.95], [5.085, 0.143, 7.072], [6.28, 7.899, 6.165], [0.874, 5.859, 4.491], [0.608, 3.478, 10.124], [0.523, 3.366, 6.332], [6.08, 2.992, 6.043], [8.473, 9.781, 7.596], [5.626, 10.037, 3.616]], "Zn": [[7.674, 1.633, 3.501], [3.15, 9.126, 4.883], [0.848, 5.959, 7.882], [7.091, 8.383, 1.473], [3.603, 9.374, 1.282], [2.964, 1.469, 4.432], [4.933, 2.424, 2.1], [3.69, 4.457, 4.889], [5.786, 8.909, 9.842], [0.365, 0.836, 8.126], [0.325, 8.684, 6.03]]}}, "run_times": ["r²SCAN response to a field in our DFT code, 4 runs (98 to 103 atoms): 32 to 39 s each on one H100."]}